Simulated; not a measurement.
{"formula": "C12H16B2CaO6", "space_group": "P-1", "property": "spin–orbit splittings at the band edges", "method": {"name": "r²SCAN with spin–orbit coupling", "program": "dft", "known_error": "In our tests on 11 semiconductors with no atom heavier than tellurium, r²SCAN's split-off energies were typically 5% under the measured ones (in Carrier and Wei, arXiv:cond-mat/0403409), while its gaps are usually too narrow, and its spin splittings have had only one test against measurement (Sakano et al., arXiv:1205.3005)."}, "notes": ["The bands, and so the gap, were made self-consistent with spin–orbit coupling, with no atom moved.", "The crystal has an inversion, which with time reversal keeps every level twofold, so no band's spins are split.", "Coordinates of k are in the reciprocal axes of the conventional cell.", "The remaining notes are on the crystal's structure and ground state.", "The gap in r²SCAN+rVV10 is typically 20 to 30% too narrow, by our tests."], "caution": "The crystal's structure or ground state is in some doubt; see the notes after the results.", "values": {"r²SCAN_gap_without_the_coupling_eV": 4.43, "r²SCAN_gap_with_the_coupling_eV": 4.43, "valence_top_at": "zone-boundary point k = (0.5, 0.5, −0.5)", "conduction_bottom_at": "Γ", "valence_spin_splitting_meV": 0, "valence_spin_splitting_coefficient_α_eV_Å": 0, "conduction_spin_splitting_meV": 0, "conduction_spin_splitting_coefficient_α_eV_Å": 0}, "structure": {"cell": {"a": 5.617, "b": 7.913, "c": 15.107, "alpha": 95.67, "beta": 93.29, "gamma": 91.17}, "sites": [["Ca", "2i", 0.0173, 0.2462, 0.4999], ["H", "2i", 0.021, 0.2517, 1.0005], ["H", "2i", 0.0711, 0.4958, 0.3471], ["H", "2i", 0.0818, 0.7624, 0.7409], ["H", "2i", 0.2265, 0.2396, 0.7318], ["H", "2i", 0.2301, 0.0013, 0.6351], ["H", "2i", 0.2123, 0.4882, 0.1183], ["H", "2i", 0.2522, 0.2034, 0.3196], ["H", "2i", 0.2006, 0.8522, 0.8959], ["H", "2i", 0.2953, 0.3418, 0.8891], ["H", "2i", 0.3245, 0.9421, 0.05], ["H", "2i", 0.3404, 0.5841, 0.2732], ["H", "2i", 0.397, 1.0414, 0.2078], ["H", "2i", 0.4699, 0.7444, 0.5869], ["H", "2i", 0.4076, 0.8044, 0.3873], ["H", "2i", 0.4464, 0.2745, 0.0305], ["H", "2i", 0.4891, 0.3773, 0.5366], ["B", "2i", 0.1373, 0.9721, 0.3555], ["B", "2i", 0.2804, 0.5296, 0.6168], ["C", "2i", 0.0095, 0.7935, 0.0694], ["C", "2i", 0.0901, 0.9109, 0.2515], ["C", "2i", 0.1037, 0.198, 0.7789], ["C", "2i", 0.1443, 0.2566, 0.8684], ["C", "2i", 0.2036, 0.9013, 0.0978], ["C", "2i", 0.2429, 0.9582, 0.1877], ["C", "2i", 0.2359, 0.7045, 0.7709], ["C", "2i", 0.3024, 0.756, 0.8597], ["C", "2i", 0.3608, 0.5823, 0.72], ["C", "2i", 0.3676, 0.4327, 0.1489], ["C", "2i", 0.4386, 0.4843, 0.2376], ["C", "2i", 0.4989, 0.3134, 0.0998], ["O", "2i", 0.0107, 0.5152, 0.5994], ["O", "2i", 0.0916, 0.0115, 0.5957], ["O", "2i", 0.2654, 0.143, 0.372], ["O", "2i", 0.2633, 0.8546, 0.4085], ["O", "2i", 0.3499, 0.6614, 0.5593], ["O", "2i", 0.3694, 0.3641, 0.5804]], "relaxed_in": "r²SCAN+rVV10", "starting_structure": "a measured one from the Crystallography Open Database"}, "ground_state": {"method": "r²SCAN+rVV10", "program": "dft", "energy_above_hull_meV_per_atom": 151, "magnetic_order": "none"}, "notes_on_the_results": {"notes": ["Without the coupling, neither edge is a threefold level that lies clear of the other bands, so no split-off energy is given.", "The remaining notes are on the crystal's structure and ground state.", "The crystal's relaxation moved far from the starting structure.", "Its volume ends 7% smaller than in the measured structure from which it began. The calculation leaves out thermal and zero-point expansion."]}, "run_times": {"this_property": ["r²SCAN single point, 2 runs (74 atoms): 15 s (16 k-points) and 26 s (60 k-points) on 16 vCPUs (AMD EPYC).", "r²SCAN single point with band energies, 2 runs (74 atoms, 16 k-points): 24 s (bands at 36 k-points) and 32 s (bands at 61 k-points) on 16 vCPUs (AMD EPYC).", "r²SCAN+SOC single point with band energies (74 atoms, 16 k-points, with a search for the band edges over many further k-points): 39 s on 16 vCPUs (Intel Xeon).", "Together these used 36 vCPU-minutes."]}}